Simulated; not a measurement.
{"formula": "Y2Rh3IrGa4", "space_group": "P-4m2", "property": "orbital make-up of the electronic states", "method": {"name": "r²SCAN, with Löwdin's projections of the states", "program": "our DFT code", "known_error": "In our tests on 61 crystals, our DFT code and VASP agreed within 0.05 eV on a centre and 1 point on a share nine times in ten, but another choice of orbitals often changes a share by 10 to 60% of itself, and typically moves a centre by 0.1 eV, or by 0.3 for an early metal's d and 0.7 for a metal's p."}, "notes": ["Our DFT code projects the states on free atoms' orbitals, made orthogonal by Löwdin's method, and our own script averages over energy, so counts and shares are approximate.", "A shell's centre is the mean energy of the middle 80% of its filled states, over all its element's atoms, and its marks are the means around their 10% and 90% points. Its count includes its share of the bonds, so a formally empty shell has one too.", "Energies are from the Fermi level, and states are counted down to −12 eV, or −17 for Y 4d, Ga 4s and Ga 4p. A shell may have gaps between its marks, so its centre is a mean and needn't be a level. Weight in a distant band can pull a mark far out, and the centre too.", "Densities of states are of both spins, and are converged to about 5%, except beside narrow peaks and in dips. Those at the Fermi level are averaged over about 0.1 eV, so beside a steep edge they take in its tail.", "The rest of the states lies in shells that aren't named, such as most elements' outer s, or in no orbital, as between the atoms. Most metals' empty p shells aren't projected on, so their neighbours' counts and shares take in part of that weight.", "The d shell of Y is wide enough to take in part of the neighbours' states, so its weight in the filled states and at the Fermi level can be too high.", "These states are calculated without spin–orbit coupling, which would split Ir 5d."], "structure": {"cell": {"a": 4.243, "c": 9.886}, "sites": [["Y", "2g", 0, 0.5, 0.2336], ["Rh", "1a", 0, 0, 0], ["Rh", "2g", 0, 0.5, 0.6266], ["Ir", "1b", 0.5, 0.5, 0], ["Ga", "1c", 0.5, 0.5, 0.5], ["Ga", "1d", 0, 0, 0.5], ["Ga", "2g", 0, 0.5, 0.8717]], "relaxed_in": "r²SCAN", "starting_structure": "a calculated one from the Alexandria database"}, "values": {"filled_shells": {"Y 4d": {"electrons_per_atom": 1.8, "centre_eV": -2.77, "lower_mark_eV": -6.8, "upper_mark_eV": -0.4}, "Rh 4d": {"electrons_per_atom": 8.4, "centre_eV": -2.61, "lower_mark_eV": -4.5, "upper_mark_eV": -1.3}, "Ir 5d": {"electrons_per_atom": 8.1, "centre_eV": -2.79, "lower_mark_eV": -4.8, "upper_mark_eV": -1.3}, "Ga 4s": {"electrons_per_atom": 1.1, "centre_eV": -7.14, "lower_mark_eV": -8.9, "upper_mark_eV": -3.1}, "Ga 4p": {"electrons_per_atom": 2.1, "centre_eV": -3.28, "lower_mark_eV": -6.2, "upper_mark_eV": -0.7}}, "states_at_the_fermi_level_per_eV_per_atom": 0.43, "mean_states_per_eV_per_atom_in_ranges_from_the_fermi_level": {"−1.5 to 0 eV": 0.51, "−0.3 to 0 eV": 0.43, "0 to 0.3 eV": 0.47, "0 to 1.5 eV": 0.53}, "shares_at_the_fermi_level_percent": {"Ga 4p": 32, "Rh 4d": 27, "Y 4d": 25, "Ir 5d": 5, "Ga 4s": 4, "the rest": 7}, "states_at_the_fermi_level_per_eV_per_atom_of_its_element": {"Y 4d": 0.55, "Rh 4d": 0.39, "Ir 5d": 0.22, "Ga 4s": 0.043, "Ga 4p": 0.35}}, "ground_state": {"method": "r²SCAN", "program": "our DFT code", "energy_above_hull_meV_per_atom": 15, "magnetic_order": "none"}, "notes_on_the_results": {"notes": ["Within 1.5 eV of the Fermi level the density of states, per eV and atom and averaged over about 0.1 eV, is highest (1.02) at the lower end of that range. Within 1.5 eV of the Fermi level it is lowest (0.37) at the upper end of that range."]}, "run_times": {"this_property": ["Our DFT code, r²SCAN single point with density of states (10 atoms, 324 k-points, 1,792-point k-mesh for the density of states): 33 s on 16 vCPUs (AMD EPYC)."]}}